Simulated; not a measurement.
{"material": "amorphous SiO₂/largely crystalline HfO₂ with an oxide layer of 75% Sn and 25% Nb", "family": "dipole layers between amorphous silica and largely crystalline hafnia", "design": {"dopant": "Sn", "codopant": "Nb", "share": 25}, "added_cations_1e14_per_cm2": {"Nb": 1.81, "Sn": 5.44}, "method": "Learned potentials made this structure. NEP89 quenched the two films, and PET-MAD relaxed them, and then, with every mass set to 25 u, melted the middle of the stack at 5000 K, held it at 3200 K for 4.5 ps, cooled it to 1400 K in 9 ps and then to 100 K, and relaxed it. r²SCAN at 500 eV (PAW, Γ point, dipole correction) then relaxed it for up to 12 steps, towards 0.12 eV/Å. Atoms tagged 0 stayed where the potentials put them, and those tagged 2 moved as one body. The undoped stacks' and crystalline oxides' values were calculated beforehand in the DFT code, with the same PAW files. A threshold shift is the vacuum step of a blank, which is the same stack with a layer of HfO₂, less this stack's.", "check_against_measurements": "This method missed its check: for six elements, differences between mean shifts were 0.32 V off, where 0.25 was allowed and predicting no change gives 0.44. That supports a large change's direction, and not its size. The other quantities are unchecked. No measured shift was compared for Nb. No measured shift was compared for Sn.", "limits": "There is no silicon channel, gate metal or fixed charge, and the layer was put at the interface by hand. The potentials have no explicit long-range electrostatics. PET-MAD's energies favour large dipoles more than r²SCAN's do, so it probably exaggerates differences between layers. The slab's free faces can set its gap. The melt's height is fixed by an assumed volume for each oxide, which the added thickness mostly repeats.", "note": "This is one small glass. Its step scatters from glass to glass by 0.6 to 1.2 V, depending on the layer, so only the mean of many is a prediction. A state's shares are as the DFT code divides it among the atoms, and another division would give other shares.", "zero_of_the_shifts": "The blank only adds HfO₂ to HfO₂, which should shift nothing, yet its vacuum step lies 0.26 ± 0.05 V from that of the stack with no layer, for an unknown cause. So the zero of these shifts is unsure by about that much, and those from the blank were mostly more negative than the measured ones. This layer's mean shift is negative from the blank and positive from the stack with no layer, so the calculation doesn't show which way it moves a threshold.", "threshold_shift_of_all_cells_V": {"mean": -0.129, "standard_error": 0.076, "cells": 112, "mean_from_the_stack_with_no_layer": 0.129}, "r2SCAN": {"vacuum_step_hafnia_less_silica_eV": -1.374, "slab_gap_eV": 3.176, "highest_filled_state_shares": {"O": 0.96, "Si": 0.0, "Hf": 0.04, "Nb": 0.0, "Sn": 0.0}, "lowest_empty_state_shares": {"O": 0.57, "Si": 0.02, "Hf": 0.05, "Nb": 0.02, "Sn": 0.34}, "threshold_shift_V": -0.175, "largest_force_left_eV_per_angstrom": 0.163, "dopants": {"Nb": {"effective_coordination_number": 4.48, "oxygen_bond_angstrom": 1.909, "share_of_its_oxygens_on_Si": 0.2, "share_of_its_oxygens_on_Hf": 0.7}, "Sn": {"effective_coordination_number": 4.94, "oxygen_bond_angstrom": 2.023, "share_of_its_oxygens_on_Si": 0.57, "share_of_its_oxygens_on_Hf": 0.35}}, "Si_O_Si_bridges": 37, "oxygens_on_one_Si": 22, "O_O_bonds": 0}, "structure_from_the_learned_potentials": {"cell_angstrom": [10.5, 10.5, 30.0], "elements": "O O Si O O O O O O O Si O O O Si Si O O Si Si O O Si Si O O Si O Si Si O Si Si Si Si Si O Si Si O Si O Si O O O O O Si O O O O O O Si O O O O O O O Si O O Si O O O O O Hf O O Hf O O O O O Hf Hf Hf O Hf O O O O Hf O O O Hf O O Hf Hf O O O O O O O Hf O O O Hf Hf Hf O O O O O O O O Hf O O O Hf Hf Hf O Hf O Hf O O Hf O O O O Hf Hf Hf O O O O Nb O O O O O O O Sn O Sn O Nb Sn O Sn O O O O Sn O Sn", "tags": "0101110100101101000010010111110001110000000001010000111101111101111110002112122122111122222122111122112112122111211221212211211212222112112212211111111111111111111111111", "positions_angstrom": [[8.918, 8.432, 8.629], [1.688, 8.304, 11.428], [9.775, 1.052, 7.395], [8.025, 10.386, 10.31], [9.516, 8.503, 11.233], [5.731, 0.433, 11.48], [4.837, 8.443, 8.227], [9.221, 3.343, 14.069], [6.283, 1.078, 8.843], [0.777, 1.049, 6.808], [5.75, 7.35, 11.267], [5.702, 6.305, 5.798], [0.571, 0.202, 11.225], [4.982, 6.442, 10.178], [7.134, 6.383, 6.671], [0.363, 9.202, 11.839], [3.78, 4.45, 5.543], [2.109, 9.531, 5.683], [1.842, 8.138, 6.524], [5.511, 2.351, 8.197], [0.336, 9.298, 13.454], [2.535, 3.349, 7.497], [4.111, 5.93, 6.194], [8.677, 3.423, 10.7], [6.579, 3.515, 7.974], [0.886, 3.917, 16.1], [0.39, 1.447, 10.208], [4.052, 4.785, 12.631], [2.169, 6.543, 15.618], [8.359, 8.831, 10.109], [4.159, 5.885, 7.818], [8.142, 3.76, 7.696], [2.794, 3.078, 9.066], [7.259, 8.964, 17.662], [3.017, 3.663, 12.057], [10.184, 3.944, 17.161], [8.94, 2.442, 7.096], [2.239, 0.499, 6.381], [9.228, 8.556, 7.038], [8.087, 7.658, 6.269], [5.133, 6.892, 8.661], [8.111, 5.044, 6.671], [3.501, 2.99, 6.232], [4.367, 2.756, 9.266], [4.866, 2.257, 6.723], [10.107, 2.663, 10.946], [2.849, 6.98, 5.875], [8.48, 4.527, 11.866], [3.508, 9.333, 8.556], [3.264, 0.193, 7.662], [6.653, 6.576, 8.213], [2.259, 8.384, 8.093], [6.932, 8.133, 10.464], [1.582, 3.77, 12.878], [3.624, 2.211, 12.45], [3.151, 8.993, 11.504], [0.204, 7.961, 6.581], [2.651, 4.002, 10.461], [7.446, 2.372, 10.824], [5.919, 1.644, 14.332], [4.474, 8.157, 11.876], [6.995, 7.395, 17.594], [8.663, 4.085, 9.207], [6.81, 0.94, 10.408], [3.434, 9.731, 10.095], [0.938, 1.2, 15.112], [8.208, 4.474, 13.482], [1.778, 1.874, 9.506], [8.77, 0.82, 15.561], [9.102, 10.183, 6.786], [2.8, 1.732, 5.45], [9.939, 0.973, 9.015], [10.304, 8.078, 24.123], [1.988, 6.695, 17.208], [0.994, 9.496, 16.491], [6.803, 2.83, 24.126], [1.402, 5.549, 20.818], [1.556, 4.123, 24.497], [3.304, 1.355, 22.736], [9.03, 7.936, 20.443], [10.302, 9.329, 22.54], [3.304, 2.829, 24.124], [10.123, 0.362, 16.912], [7.184, 8.442, 20.721], [1.515, 0.195, 20.977], [6.92, 4.399, 20.378], [8.554, 1.684, 24.55], [3.304, 6.606, 22.738], [6.805, 6.605, 22.737], [8.552, 9.373, 24.498], [8.554, 5.492, 23.025], [6.672, 1.696, 17.744], [10.304, 6.607, 22.734], [1.552, 1.682, 24.548], [10.369, 9.608, 20.416], [2.804, 7.946, 14.928], [3.958, 4.604, 18.448], [10.423, 2.539, 19.688], [3.304, 8.079, 24.125], [5.053, 1.683, 24.549], [0.01, 4.429, 18.738], [8.72, 9.64, 17.736], [10.303, 1.356, 22.737], [5.941, 9.184, 13.987], [6.627, 9.529, 19.121], [5.054, 6.933, 24.55], [3.123, 4.668, 20.309], [6.803, 9.328, 22.541], [10.303, 4.08, 22.543], [6.683, 4.182, 13.882], [5.33, 6.414, 18.445], [7.119, 7.513, 14.081], [6.805, 8.078, 24.124], [6.402, 6.8, 20.075], [8.678, 5.361, 20.825], [5.049, 4.123, 24.498], [8.55, 4.125, 24.5], [3.124, 5.344, 15.207], [6.804, 1.356, 22.738], [5.764, 2.743, 19.949], [8.556, 6.932, 24.55], [5.054, 0.242, 23.025], [8.394, 10.453, 20.875], [3.618, 6.794, 19.606], [3.303, 4.079, 22.54], [3.273, 0.921, 20.048], [6.904, 1.129, 19.807], [1.552, 0.243, 23.022], [4.368, 7.902, 17.349], [5.053, 5.493, 23.025], [5.053, 9.373, 24.498], [8.552, 0.244, 23.025], [6.803, 4.078, 22.542], [6.49, 4.676, 18.399], [10.218, 6.295, 19.806], [1.552, 9.373, 24.496], [2.008, 2.802, 20.089], [8.388, 2.622, 20.127], [3.304, 9.327, 22.54], [10.304, 2.829, 24.126], [2.591, 8.061, 18.505], [1.553, 5.493, 23.025], [1.552, 6.932, 24.55], [5.136, 0.408, 20.829], [3.74, 10.435, 15.14], [5.013, 4.995, 20.972], [5.13, 3.156, 17.853], [3.037, 10.058, 12.741], [9.823, 6.859, 17.864], [6.293, 9.7, 16.538], [8.956, 4.79, 16.559], [5.062, 3.587, 16.073], [0.917, 8.05, 19.719], [5.612, 6.705, 15.1], [4.893, 4.832, 14.415], [8.535, 5.948, 14.183], [0.619, 2.994, 14.347], [9.94, 2.397, 17.622], [9.473, 6.618, 16.053], [4.693, 0.684, 13.148], [10.461, 0.614, 19.056], [1.812, 9.865, 14.666], [8.523, 8.104, 15.461], [3.887, 1.883, 18.326], [6.53, 6.629, 12.443], [3.006, 9.943, 18.887], [6.893, 0.999, 15.83], [0.595, 6.546, 15.111], [4.676, 8.659, 15.52]]}, "structure_after_r2SCAN": {"cell_angstrom": [10.5, 10.5, 30.0], "elements": "O O Si O O O O O O O Si O O O Si Si O O Si Si O O Si Si O O Si O Si Si O Si Si Si Si Si O Si Si O Si O Si O O O O O Si O O O O O O Si O O O O O O O Si O O Si O O O O O Hf O O Hf O O O O O Hf Hf Hf O Hf O O O O Hf O O O Hf O O Hf Hf O O O O O O O Hf O O O Hf Hf Hf O O O O O O O O Hf O O O Hf Hf Hf O Hf O Hf O O Hf O O O O Hf Hf Hf O O O O Nb O O O O O O O Sn O Sn O Nb Sn O Sn O O O O Sn O Sn", "tags": "0101110100101101000010010111110001110000000001010000111101111101111110002112122122111122222122111122112112122111211221212211211212222112112212211111111111111111111111111", "positions_angstrom": [[8.918, 8.432, 8.629], [1.723, 8.395, 11.55], [9.775, 1.052, 7.395], [7.971, 10.336, 10.316], [9.566, 8.582, 11.307], [5.622, 0.58, 11.33], [4.837, 8.443, 8.227], [9.646, 3.836, 13.947], [6.283, 1.078, 8.843], [0.777, 1.049, 6.808], [5.71, 7.317, 11.329], [5.702, 6.305, 5.798], [0.595, 0.26, 11.195], [5.0, 6.458, 10.181], [7.134, 6.383, 6.671], [0.409, 9.319, 11.906], [3.78, 4.45, 5.543], [2.109, 9.531, 5.683], [1.842, 8.138, 6.524], [5.511, 2.351, 8.197], [0.433, 9.609, 13.499], [2.535, 3.349, 7.497], [4.111, 5.93, 6.194], [8.703, 3.465, 10.703], [6.579, 3.515, 7.974], [1.292, 4.513, 15.934], [0.386, 1.494, 10.199], [4.466, 4.726, 12.383], [2.515, 7.05, 15.264], [8.404, 8.805, 10.153], [4.159, 5.885, 7.818], [8.142, 3.76, 7.696], [2.794, 3.078, 9.066], [7.493, 9.757, 17.313], [3.14, 3.933, 11.907], [10.518, 4.592, 16.917], [8.94, 2.442, 7.096], [2.239, 0.499, 6.381], [9.228, 8.556, 7.038], [8.087, 7.658, 6.269], [5.133, 6.892, 8.661], [8.111, 5.044, 6.671], [3.501, 2.99, 6.232], [4.367, 2.756, 9.266], [4.866, 2.257, 6.723], [10.144, 2.729, 10.95], [2.849, 6.98, 5.875], [8.477, 4.645, 11.784], [3.508, 9.333, 8.556], [3.264, 0.193, 7.662], [6.653, 6.576, 8.213], [2.259, 8.384, 8.093], [7.064, 8.017, 10.716], [1.806, 4.428, 12.734], [3.344, 2.387, 12.401], [3.182, 9.097, 11.525], [0.204, 7.961, 6.581], [2.69, 4.152, 10.324], [7.519, 2.366, 10.83], [6.162, 2.07, 13.843], [4.465, 8.198, 11.872], [7.143, 8.212, 17.387], [8.663, 4.085, 9.207], [6.834, 0.973, 10.376], [3.421, 9.748, 10.077], [1.214, 1.68, 14.914], [8.522, 4.845, 13.406], [1.785, 1.909, 9.532], [8.992, 1.539, 15.361], [9.102, 10.183, 6.786], [2.8, 1.732, 5.45], [9.939, 0.973, 9.015], [10.465, 8.887, 23.797], [2.366, 7.204, 16.846], [1.338, 10.043, 16.404], [6.964, 3.639, 23.799], [1.53, 6.333, 20.519], [1.717, 4.932, 24.171], [3.464, 2.164, 22.41], [9.148, 8.698, 20.112], [10.463, 10.138, 22.213], [3.464, 3.638, 23.797], [10.378, 1.017, 16.649], [7.318, 9.303, 20.365], [1.623, 1.028, 20.663], [7.085, 5.129, 20.056], [8.715, 2.493, 24.223], [3.464, 7.415, 22.411], [6.966, 7.414, 22.411], [8.713, 10.182, 24.171], [8.715, 6.302, 22.698], [6.907, 2.51, 17.431], [10.465, 7.416, 22.407], [1.713, 2.491, 24.221], [10.521, 10.33, 20.105], [3.133, 8.5, 14.686], [4.104, 5.31, 18.109], [10.656, 3.225, 19.44], [3.465, 8.888, 23.798], [5.214, 2.492, 24.223], [0.216, 5.117, 18.486], [9.03, 10.232, 17.395], [10.464, 2.165, 22.411], [6.129, 9.527, 13.635], [6.89, 10.43, 18.733], [5.215, 7.742, 24.223], [3.277, 5.501, 19.963], [6.964, 10.137, 22.215], [10.464, 4.889, 22.217], [7.133, 4.488, 14.157], [5.459, 7.21, 18.146], [7.332, 7.922, 13.833], [6.966, 8.887, 23.798], [6.377, 7.747, 19.8], [8.798, 6.159, 20.489], [5.21, 4.932, 24.172], [8.711, 4.934, 24.173], [3.466, 5.911, 14.699], [6.965, 2.165, 22.411], [5.935, 3.494, 19.643], [8.717, 7.741, 24.223], [5.214, 1.051, 22.698], [8.585, 11.254, 20.562], [3.646, 7.514, 19.203], [3.464, 4.888, 22.213], [3.458, 1.63, 19.781], [7.118, 1.928, 19.474], [1.713, 1.052, 22.696], [4.551, 8.77, 17.118], [5.214, 6.302, 22.699], [5.214, 10.182, 24.171], [8.713, 1.053, 22.698], [6.964, 4.887, 22.215], [6.624, 5.461, 18.105], [10.37, 7.035, 19.494], [1.712, 10.182, 24.169], [2.194, 3.569, 19.779], [8.585, 3.406, 19.82], [3.465, 10.136, 22.214], [10.465, 3.638, 23.799], [2.635, 8.823, 18.039], [1.714, 6.302, 22.699], [1.713, 7.742, 24.223], [5.345, 1.146, 20.524], [3.984, 10.993, 14.886], [5.176, 5.788, 20.618], [5.257, 3.876, 17.578], [3.12, 10.289, 12.624], [10.13, 7.511, 17.487], [6.61, 10.491, 16.125], [9.31, 5.403, 16.226], [5.166, 4.024, 15.751], [1.049, 8.788, 19.366], [5.967, 7.204, 15.099], [5.285, 5.312, 14.106], [8.823, 6.428, 13.796], [1.03, 3.522, 14.222], [10.218, 3.062, 17.351], [9.816, 7.189, 15.692], [4.718, 1.076, 12.981], [10.638, 1.302, 18.741], [2.038, 10.305, 14.494], [8.681, 8.568, 15.163], [4.082, 2.555, 18.064], [6.302, 6.562, 12.616], [3.188, 10.611, 18.699], [7.117, 1.928, 15.489], [0.938, 7.067, 14.751], [5.019, 9.254, 15.277]]}, "run_times": ["melt and quench of 2 cells with the learned potential PET-MAD, 64 runs (169 atoms): 3,264 to 5,570 s each on 4 vCPUs (AMD EPYC, Intel Xeon).", "r²SCAN relaxation, 126 runs (169 atoms): 157 to 1,310 s each on 16 vCPUs (AMD EPYC, Intel Xeon).", "HSE06 single point, 3 runs (169 atoms): 434 to 859 s each on 16 vCPUs (AMD EPYC, Intel Xeon)."]}